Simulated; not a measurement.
{"formula": "Li3IBr2", "space_group": "Imm2", "property": "Bader charges", "method": {"name": "r²SCAN+rVV10, with Bader's analysis of the density", "program": "our DFT code", "known_error": "In our tests on over 100 crystals, our DFT code's and VASP's mean charges of an element differed by 0.01 e in the median, and by about 0.3 e at most, in perchlorates, where our DFT code's match a calculation with all the electrons."}, "notes": ["A Bader charge is not an oxidation state: in a salt it's usually smaller, and in an alloy it also counts how the atoms share the space.", "Our own script averages the atoms' charges, and gives any maximum of the density on a bond between two like atoms of a non-metal or metalloid to those atoms.", "The values leave out spin–orbit coupling.", "The remaining notes are on the crystal's structure and ground state.", "The gap of a halide in r²SCAN+rVV10 is typically 25 to 35% too narrow, by our tests.", "With spin–orbit coupling a gap in r²SCAN+rVV10 is usually too narrow, so it needn't be nearer the real one than the gap without."], "values": {"mean_charges_e": {"Li": 0.9, "I": -0.87, "Br": -0.91}, "mean_basin_volumes_Å3": {"Li": 3.9, "I": 56.3, "Br": 46.3}}, "structure": {"cell": {"a": 4.258, "b": 12.755, "c": 5.926}, "sites": [["Li", "2a", 0, 0, 0], ["Li", "4d", 0, 0.3225, 0.0513], ["I", "2b", 0, 0.5, 0.7869], ["Br", "4d", 0, 0.1697, 0.7826]], "relaxed_in": "r²SCAN+rVV10", "starting_structure": "a calculated one from the Alexandria database"}, "ground_state": {"method": "r²SCAN+rVV10", "program": "our DFT code", "energy_above_hull_meV_per_atom": 17, "magnetic_order": "none"}, "run_times": {"this_property": ["Our DFT code, r²SCAN+rVV10 single point with Bader charges (6 atoms, 240 k-points): 12 s on 4 vCPUs (AMD EPYC)."]}}